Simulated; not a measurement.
{"formula": "Zn3WN4", "space_group": "Pmn2_1", "property": "barrier to an ion's migration", "of": {"ion": "Zn", "charge": 2, "mechanism": "vacancy", "path": "the easiest"}, "method": {"name": "r²SCAN in a supercell, on paths from nudged elastic bands in the learned potential PET-MAD", "program": "The DFT code, with UPET 0.3.1 and ASE 3.30 for the paths", "known_error": "For doubly charged ions in crystals without moments we have compared only four barriers with measurements, which plain r²SCAN missed by 0.1 to 0.3 eV, three of them too low."}, "notes": ["The barrier is the least energy, above the lowest form of one isolated vacancy, at which the hops that were found join into an endless path. The energy to make the vacancy, its binding to other defects, and zero-point motion are left out.", "The supercell has 64 atoms and repeats every 10.1 Å, with the crystal's lattice held. The vacancy is made by removing Zn²⁺, against a uniform background charge, so no polaron goes with it.", "The potential's own figures and the size corrections come from structures that the learned potential PET-MAD relaxed and DFT didn't. The potential was trained on r²SCAN, and has no notion of charge.", "Each energy has its own size correction, for the strain between the defect and its periodic copies, which the potential finds in a cell of 256 atoms. By a sum over point charges, the charge's interaction with its copies makes the barrier too high by about 0.8 eV divided by the static permittivity, which wasn't calculated.", "An element's sites are numbered in the order in which the structure lists them.", "The search follows a limited number of forms and hops, and can miss a lower path.", "Fixed settings of the search for hops, unless a run says otherwise: BFGS relaxes the defect's forms to 0.015 eV/Å or for 150 steps, whichever comes first. Each hop is first relaxed halfway along, in up to 5 of the roomiest ways past the atoms in between. Only hops that may bear on a barrier, and a few more, get a band, by one of those ways. Another way gets one only if its middle lies below that band's top, so a lower way can be missed. A band starts with 5 to 9 images between its ends, and has springs of 1 eV/Å² and the improved tangent. FIRE moves it to 0.3 eV/Å or for 25 steps, and then, with its top image climbing and looser limits for the others, to 0.04 eV/Å or for 80 steps. A band that passes a resting place is split there. A top image that hasn't settled is then moved on its own, by BFGS. A hop is given up if its ends relax to other places, if over 0.12 eV/Å is left on its top image, or if an atom jumps over 2.2 Å between images. In a larger cell BFGS relaxes each form and saddle to 0.01 eV/Å or for 110 steps, with a saddle kept from moving along its unstable mode, or along its band if none is found. It counts as lost there if its fastest atom's distance to one of its 4 nearest neighbours changes by over 0.3 Å. Any band still running 120 minutes into the search is stopped, and so is any relaxation at 180 minutes.", "Fixed settings of the denser bands in PET-MAD: up to 12 hops that still have no saddle, and may decide the easiest path or the barrier that was asked for, get such bands from two starts, and keep the lower. Those have 7 to 35 images between their ends, whatever number the run has set, and springs of 5 eV/Å². FIRE moves them whole for up to 250 steps, and only then do their top images climb, by BFGS. They are given up 220 minutes into the search, and in this potential the search's other two limits on time are 180 minutes longer than usual.", "Fixed settings of DFT's correction of a hop: it takes up to 10 quasi-Newton steps, which start from the potential's force constants and move no atom over 0.2 Å. They end once the next is predicted to change the energy by under 0.02 eV, or 0.06 after the last that is allowed, and that change is added. A saddle whose first forces reach 0.15 eV/Å (rms) is also tested by a step off it, if any step is left.", "The values leave out spin–orbit coupling.", "The remaining notes are on the crystal's structure and ground state.", "The gap in r²SCAN is typically 20 to 30% too narrow, by our tests."], "values": {"barrier_eV": 1.21, "path_crosses_the_crystal": "along c", "hops_calculated_in_DFT": [{"between": "Zn1 and Zn2", "length_Å": 3.25, "saddle_above_the_lowest_form_eV": 1.14}, {"between": "Zn1 and Zn2", "length_Å": 3.24, "saddle_above_the_lowest_form_eV": 1.21}, {"between": "Zn1 and Zn2", "length_Å": 3.26, "direction": "along ⟨120⟩", "saddle_above_the_lowest_form_eV": 1.31}, {"between": "Zn2 and Zn2", "length_Å": 3.26, "saddle_above_the_lowest_form_eV": 1.32}, {"between": "Zn1 and Zn2", "length_Å": 3.26, "direction": "along ⟨120⟩", "saddle_above_the_lowest_form_eV": 1.36}, {"between": "Zn2 and Zn2", "length_Å": 3.27, "direction": "along a", "saddle_above_the_lowest_form_eV": 1.38}], "energy_above_the_lowest_form_eV": {"Zn1": 0.0, "Zn2": 0.13}, "neighbours_of_the_moving_ion": {"at_the_limiting_saddle": "2 N at 1.82 to 1.89 Å, 1 more N at 2.59 Å and 1 Zn at 2.65 Å", "nearest_other_atom_there": "N at 2.77 Å", "nearest_N_there_had_they_not_moved": "1.59 to 1.82 Å", "nearest_N_when_it_is_on_its_lattice_site": "4 at 2.03 Å"}, "size_correction_in_the_barrier_eV": -0.04, "by_the_learned_potential_alone": {"barrier_eV": 1.1, "energies_along_the_limiting_hop_without_size_correction_eV": [0.0, 0.37, 0.9, 1.14, 0.75, 0.38, 0.07], "limiting_hop_bows_by_Å": 0.4}}, "structure": {"cell": {"a": 6.514, "b": 5.634, "c": 5.309}, "sites": [["Zn", "2a", 0, 0.1676, 0], ["Zn", "4b", 0.2487, 0.3324, 0.4993], ["W", "2a", 0, 0.83, 0.5], ["N", "2a", 0, 0.1433, 0.6163], ["N", "2a", 0, 0.8292, 0.1498], ["N", "4b", 0.2366, 0.6735, 0.6159]], "relaxed_in": "r²SCAN", "starting_structure": "a calculated one from the Materials Project"}, "ground_state": {"method": "r²SCAN", "program": "dft", "energy_above_hull_meV_per_atom": 0, "magnetic_order": "none"}, "notes_on_the_results": {"notes": ["As the potential relaxes it, without DFT, the vacancy is lowest at Zn1. It is 0.08 eV higher at Zn2.", "For the lowest vacancy and the other form, DFT's energy is that of a structure which the potential relaxed and DFT didn't, since DFT's forces on it were already small.", "On the potential's vacancy and saddle, r²SCAN found forces of 0.08 eV/Å (rms). Relaxing the saddle in r²SCAN moved atoms by up to 0.08 Å. That took 1 step for the saddle.", "Of 11 candidate hops, the potential has a finished band for 7. With no correction for the cell's size, it has the limiting hop's top at 1.14 eV. The lowest hop that this calculation left to the potential is one from Zn2 to Zn2, of 3.24 Å along a, with its top at 1.52 eV. Those with no finished band include one from Zn2 to Zn2, of 4.61 Å, whose roughly relaxed middle lies at 3.04 eV.", "By the potential alone, on structures that it relaxed and with its size corrections, joining hops into one network in the ac plane takes 0.08 eV more than its own easiest path.", "Joining hops into one network in all three directions takes 1.36 eV, by a calculation that rests partly on structures which only the potential relaxed.", "In the supercell the potential has 1.14 eV for the saddle that limits its own easiest path, and on the same structures, with no atom moved, a second potential, PET-OMat, has 1.16 eV."]}, "run_times": {"this_property": ["The learned potential PET-MAD, relaxations and nudged elastic bands for a vacancy's hops, then single points of the smaller cell in PET-OMat (63 atoms, at least 7 paths, minima and saddles relaxed again with 255 atoms): 4.7 min on 16 vCPUs (AMD EPYC).", "The learned potential PET-MAD, finite-difference Hessian to precondition DFT's steps, 8 runs (63 atoms): 43 to 71 s each on 4 vCPUs (AMD EPYC), summing to 8.1 min.", "r²SCAN single point, 14 runs (63 atoms, 1 k-point, charged cell): 12 to 39 s each on 4 vCPUs (Intel Xeon), summing to 5.4 min.", "Together these used 2.2 vCPU-hours."]}}